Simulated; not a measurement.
{"formula": "NaSCN", "space_group": "Pnma", "property": "refractive index and optical absorption", "method": {"name": "r²SCAN by independent particles, moved to HSE06's gap, without excitons, local fields, phonons or spin–orbit coupling", "program": "dft", "known_error": "In our tests on 54 crystals with direct gaps over 1.2 eV, it missed the refractive index measured below the gap by 3% on average, while Abbe numbers were about a quarter too high, and absorption near the edge was often only half the measured."}, "notes": ["Local fields, which are strong in a molecule or a molecular ion, would lower the index most along its bonds, and can halve the birefringence.", "Coordinates of k are in the reciprocal axes of the conventional cell.", "The remaining notes are on the crystal's structure and ground state.", "The gap in r²SCAN is typically 20 to 30% too narrow, by our tests."], "caution": "The crystal's structure or ground state is in some doubt; see the notes after the results.", "values": {"refractive_index_at_long_wavelengths": 1.77, "electronic_permittivity": 3.12, "refractive_index_at_589_nm": 1.81, "refractive_index_at_589_nm_by_polarisation": {"along a": 1.8, "along b": 1.56, "along c": 2.04}, "birefringence_at_long_wavelengths": 0.431, "birefringence_at_589_nm": 0.476, "abbe_number": 26, "onset_of_direct_absorption_at_1_per_μm_eV": 5.68, "onset_above_band_gap_eV": 0.33, "onset_of_direct_absorption_at_10_per_μm_eV": 6.04, "direct_absorption_at_589_nm_per_μm": 0, "efficiency_of_an_ideal_solar_cell_0.5_μm_thick_by_direct_absorption_percent": 0.0}, "structure": {"cell": {"a": 13.343, "b": 4.019, "c": 5.614}, "sites": [["Na", "4c", 0.1047, 0.25, 0.0597], ["C", "4c", 0.3844, 0.25, 0.1244], ["N", "4c", 0.4338, 0.25, 0.2985], ["S", "4c", 0.3145, 0.25, 0.8867]], "relaxed_in": "r²SCAN", "starting_structure": "a measured one from the Crystallography Open Database"}, "ground_state": {"method": "r²SCAN", "program": "dft", "energy_above_hull_meV_per_atom": 60, "magnetic_order": "none"}, "notes_on_the_results": {"notes": ["Every transition is moved up by 0.75 eV, which makes the least direct gap 5.44 eV, as in HSE06. The band gap in HSE06 is 5.34 eV, and without phonons nothing is absorbed between the two.", "The transition across r²SCAN's least direct gap, at a point near k = (0, 0, 0.43), is forbidden or nearly so: its Kane energy 2|p|²/m is under 0.01 eV. The first transition at that point whose mean Kane energy is 1 eV or more lies 0.69 eV higher.", "Some polarisation reaches 1 per μm at 5.63 eV, and at 5.78 eV all of them do, a spread of 0.15 eV. By axis, it is first reached at 5.78 eV along a, 5.63 eV along b and 5.71 eV along c.", "Up to 12 eV, the mean ε₂, smoothed, has peaks of 11 at 6.6 eV and 3.1 at 10.2 eV.", "The onsets share the error of HSE06's gap. In our tests on crystals other than halides to which it gave 4 to 6 eV, HSE06 missed 14 measured band gaps by 0.4 eV on average, nearly always too narrow, and 28 edges of absorption by as much, either way.", "The remaining notes are on the crystal's structure and ground state.", "Learned potentials relaxed some other structures of this formula and put them higher, and DFT didn't calculate them, so one may still be lower."]}, "run_times": {"this_property": ["HSE06 single point with band energies (16 atoms, 30 k-points, bands at 9 k-points): 13 s on 16 vCPUs (Intel Xeon 6975P-C).", "r²SCAN single point with independent-particle optics, 2 runs (16 atoms, 64 k-points): 16 s (1 k-point for the optics, 36 empty bands) and 2.6 min (60 empty bands) on 4 vCPUs (AMD EPYC).", "Together these used 15 vCPU-minutes."]}}